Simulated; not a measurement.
{"formula": "Mn3ZnN", "space_group": "P2_1/m", "property": "altermagnetism and spin splitting", "method": {"name": "r²SCAN", "program": "dft", "known_error": "Its classing of a given order agreed with a second analysis for all 137 antiferromagnets in our tests, so it is as sure as the calculated order and structure."}, "notes": ["The remaining notes are on the crystal's structure and ground state.", "r²SCAN can give a metal moments that are too large, or that the real one lacks, and can choose the wrong order.", "r²SCAN's large moments on Mn made several metals' volumes over 5% too large in our tests."], "values": {"is_altermagnet": false, "largest_spin_moment_within_a_sphere_μB": 3.31, "best_other_order_less_best_altermagnet_meV_per_magnetic_atom": -50}, "measured": ["Measured on Mn3ZnN (phase not stated): ordered moment 0.61 μB (for Mn, Mn_I site (two-thirds of Mn), low-temperature phase below 140 K, neutron diffraction).", "Measured on Mn3ZnN (phase not stated): ordered moment 1.03 μB (for Mn, Mn_II site (one-third of Mn), low-temperature phase below 140 K, neutron diffraction)."], "structure": {"cell": {"a": 2.864, "b": 8.192, "c": 5.44, "beta": 104.77}, "sites": [["Mn", "2e", 0.0234, 0.25, 0.0461], ["Mn", "4f", 0.3825, 0.0298, 0.7364], ["Zn", "2e", 0.7806, 0.25, 0.4872], ["N", "2a", 0, 0, 0]], "relaxed_in": "r²SCAN", "starting_structure": "a calculated one from the Alexandria database"}, "ground_state": {"method": "r²SCAN", "program": "dft", "energy_above_hull_meV_per_atom": 29, "magnetic_order": "antiferromagnetic"}, "notes_on_the_results": {"notes": ["In the calculated order, spins are opposed in all of the Mn1–Mn2 pairs at 2.81 Å and in all of the Mn2–Mn2 pairs at 2.82 Å. An element's sites are numbered as they come in the structure. The real crystal's pattern can be another.", "It isn't an altermagnet, since a translation takes one spin's atoms to the other's, which makes the two spins' bands the same at every k-point. Of the orders that were searched, the best altermagnet lies 50 meV per Mn higher. That compares the best order of each sort on the structure and k-points of the search's rougher runs, and so leaves out what each gains by relaxing.", "The remaining notes are on the crystal's structure and ground state.", "The crystal's relaxation began in space group Cmcm with 10 atoms in the primitive cell, and didn't keep that symmetry.", "The crystal lies 29 meV per atom above another structure of this formula, a measured one (COD 1009051) in space group Pm-3m."]}}